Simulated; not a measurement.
{"formula": "NiSn3F9", "space_group": "Cc", "property": "orbital make-up of the electronic states", "method": {"name": "r²SCAN+U (U = 2.4 eV on Ni), with Löwdin's projections of the states", "program": "our DFT code", "known_error": "In our tests on eleven compounds of Cr to Ni, VASP's U, which acts on other orbitals than our DFT code's, gave the d states 1 to 9 points more of the valence edge, in one made the lowest empty state another band's, and moved the d states' centre up by up to 0.4 eV and the anion's p down by up to 0.6 in the five where those were compared, while another choice of orbitals often changes a share by 10 to 60% of itself."}, "notes": ["Our DFT code projects the states on free atoms' orbitals, made orthogonal by Löwdin's method, and our own script averages over energy, so counts and shares are approximate.", "A shell's centre is the mean energy of the middle 80% of its filled states, over all its element's atoms, and its marks are the means around their 10% and 90% points. Its count includes its share of the bonds, so a formally empty shell has one too.", "What a shell has below the lowest energy that is counted, as in the 2s bands of N, O and F, is left out, so its count can be short.", "Energies are from the valence-band top, and states are counted down to −12 eV, or −17 for Sn 5s. A shell may have gaps between its marks, so its centre is a mean and needn't be a level. Weight in a distant band can pull a mark far out, and the centre too.", "The U lowers the filled states of the shell that it acts on and raises the empty ones, so these figures depend on its size.", "The shares of the highest filled and the lowest empty state are means over any states that are degenerate with them. Those within 0.3 eV can differ, since a flatter band nearby can outweigh that state.", "The rest of the states lies in shells that aren't named, such as most elements' outer s, or in no orbital, as between the atoms. Most metals' empty p shells aren't projected on, so their neighbours' counts and shares take in part of that weight.", "These states are calculated without spin–orbit coupling, which would split Sn 5p.", "The remaining notes are on the crystal's structure and ground state.", "In our tests on five chlorides and bromides, the gap in r²SCAN with a U was up to 1.5 eV too narrow. We have tested no fluoride, whose gap may be several eV too narrow.", "r²SCAN+U can choose the wrong magnetic order, or give one to a crystal that really has none."], "caution": "The crystal's structure or ground state is in some doubt; see the notes after the results.", "values": {"filled_shells": {"Ni 3d": {"electrons_per_atom": 8.1, "centre_eV": -3.36, "lower_mark_eV": -6.3, "upper_mark_eV": -2.1}, "Sn 5s": {"electrons_per_atom": 1.6, "centre_eV": -3.79, "lower_mark_eV": -8.3, "upper_mark_eV": -0.5}, "Sn 5p": {"electrons_per_atom": 0.8, "centre_eV": -4.27, "lower_mark_eV": -6.6, "upper_mark_eV": -0.7}, "F 2p": {"electrons_per_atom": 5.6, "centre_eV": -4.69, "lower_mark_eV": -6.7, "upper_mark_eV": -3.1}}, "shares_within_0.3_eV_of_the_valence_band_top_percent": {"Sn 5s": 47, "F 2p": 35, "Sn 5p": 14, "Ni 3d": 1, "the rest": 3}, "shares_within_0.3_eV_of_the_conduction_band_bottom_percent": {"Sn 5s": 51, "F 2p": 32, "Sn 5p": 12, "Ni 3d": 1, "the rest": 4}, "shares_of_the_highest_filled_state_percent": {"Sn 5s": 47, "F 2p": 35, "Sn 5p": 14, "Ni 3d": 1, "the rest": 3}, "shares_of_the_lowest_empty_state_percent": {"Sn 5s": 50, "F 2p": 31, "Sn 5p": 13, "Ni 3d": 1, "the rest": 5}}, "structure": {"cell": {"a": 13.86, "b": 7.162, "c": 9.412, "beta": 114.5}, "sites": [["Ni", "4a", 0, 0.1902, 0], ["Sn", "4a", 0.0647, 0.4869, 0.2906], ["Sn", "4a", 0.2397, 0.0108, 0.3654], ["Sn", "4a", 0.3309, 0.4334, 0.7065], ["F", "4a", 0.0346, 0.2247, 0.8156], ["F", "4a", 0.0475, 0.4631, 0.0562], ["F", "4a", 0.1475, 0.1116, 0.1422], ["F", "4a", 0.1646, 0.289, 0.4285], ["F", "4a", 0.2057, 0.4023, 0.8123], ["F", "4a", 0.3178, 0.1433, 0.7377], ["F", "4a", 0.3515, 0.2169, 0.3724], ["F", "4a", 0.4395, 0.4375, 0.9404], ["F", "4a", 0.4754, 0.2879, 0.6931]], "relaxed_in": "r²SCAN+U (U = 2.4 eV on Ni)", "starting_structure": "a calculated one from the Alexandria database"}, "ground_state": {"method": "r²SCAN+U", "program": "our DFT code", "energy_above_hull_meV_per_atom": 127, "magnetic_order": "antiferromagnetic"}, "notes_on_the_results": {"notes": ["The remaining notes are on the crystal's structure and ground state.", "A non-collinear magnetic order, of which none was calculated, is likely to be lower."]}, "run_times": {"this_property": ["Our DFT code, r²SCAN+U single point with density of states (26 atoms, 100 k-points, 567-point k-mesh for the density of states, spin-polarised): 12 min on 16 vCPUs (AMD EPYC)."]}}